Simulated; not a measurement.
{"formula": "Ni14CuGe", "space_group": "Amm2", "property": "relaxed structure and formation energy", "method": {"name": "r²SCAN", "program": "dft", "known_error": "On magnetic metals in our tests, it missed measured formation enthalpies by 0.08 eV per atom and volumes by 2% on average. Its competing phases and elements may have used any of our builds. Put on one zero, their energies agreed within 0.13 meV per atom in nine of ten, but about one magnetic run in fifty ended in another state."}, "notes": ["A learned potential took the relaxation's first steps, and DFT finished it. No distortion of lower symmetry was looked for, except any that an order of spins or orbitals brings, so the crystal may be unstable against one.", "The hull is built from a list of measured and predicted phases of these elements, in the same method. Most of those were relaxed by a learned potential and then loosely by DFT, which in a few left the potential's cell as it was.", "In our tests the cohesive energies of 22 transition metals missed by 0.4 eV per atom on average, and a compound carries its elements' errors in proportion.", "The states at the Fermi level are averaged over about 0.1 eV.", "A label such as Ni1 counts that element's sites, in the structure's order.", "The formation energy is relative to ferromagnetic fcc Ni, fcc Cu and diamond Ge.", "Our list of phases has no other structure of this formula, so none was compared.", "r²SCAN can give a metal moments that are too large, or that the real one lacks, and can choose the wrong order."], "values": {"formation_energy_eV_per_atom": -0.015, "energy_above_hull_meV_per_atom": 47, "cohesive_energy_eV_per_atom": 4.57, "band_gap_eV": 0.0, "states_at_fermi_level_per_eV_per_atom": 1.05, "unenhanced_sommerfeld_coefficient_mJ_per_K2_per_mol_of_atoms": 2.48, "density_g_per_cm3": 9.26, "volume_Å3_per_atom": 10.73, "magnetic_order": "ferromagnetic", "kind_of_order_is_decided_in_this_method": true, "net_moment_μB_per_formula_unit": 8.7, "dimensions_of_bonding": 3, "is_polar": true, "nearest_neighbours_Å": {"Ni–Ge": 2.46, "Ni–Ni": 2.46, "Ni–Cu": 2.47}, "neighbours": {"Ni1, Ni2 and Ni5": "12 Ni at 2.46 to 2.48 Å [anticuboctahedron]", "Ni3": "11 Ni at 2.46 to 2.50 Å and 1 Cu at 2.50 Å [cuboctahedron]", "Ni4": "11 Ni at 2.46 to 2.49 Å and 1 Ge at 2.49 Å [cuboctahedron]", "Ni6": "2 Ge at 2.46 and 2.48 Å, 2 Cu at 2.47 Å and 8 Ni (1 at 2.47, 5 at 2.49 and 2 at 2.50 Å) [anticuboctahedron]", "Ni7": "10 Ni at 2.46 to 2.49 Å, 1 Ge at 2.50 Å and 1 Cu at 2.50 Å [cuboctahedron]", "Cu": "10 Ni (4 at 2.47 and 6 at 2.50 Å) and 2 Ge at 2.48 Å [anticuboctahedron]", "Ge": "10 Ni at 2.46 to 2.50 Å and 2 Cu at 2.48 Å [anticuboctahedron]"}, "lowest_mixture_of_other_formulas": [{"formula": "Ni", "share_of_atoms": 0.688}, {"formula": "Ni3Ge", "space_group": "Pm-3m", "share_of_atoms": 0.25, "formation_energy_eV_per_atom": -0.244, "structure_is_from": "the Materials Project"}, {"formula": "Cu", "share_of_atoms": 0.062}], "energy_above_that_mixture_meV_per_atom": 47}, "structure": {"cell": {"a": 8.113, "b": 4.958, "c": 8.538}, "sites": [["Ni", "2a", 0, 0, 0], ["Ni", "2a", 0, 0, 0.5004], ["Ni", "4c", 0.2465, 0, 0.1671], ["Ni", "4c", 0.2487, 0, 0.6671], ["Ni", "4d", 0, 0.2495, 0.75], ["Ni", "4e", 0.5, 0.2493, 0.0839], ["Ni", "8f", 0.2475, 0.25, 0.9177], ["Cu", "2b", 0.5, 0, 0.3341], ["Ge", "2b", 0.5, 0, 0.8351]], "relaxed_in": "r²SCAN", "before_relaxation": {"source": "a calculated one from the Alexandria database", "space_group": "Amm2", "cell": {"a": 8.186, "b": 5.027, "c": 8.625}, "sites": [["Ni", "2a", 0, 0, 0], ["Ni", "2a", 0, 0, 0.5003], ["Ni", "4c", 0.246, 0, 0.1675], ["Ni", "4c", 0.2485, 0, 0.6673], ["Ni", "4d", 0, 0.2491, 0.7506], ["Ni", "4e", 0.5, 0.2494, 0.0865], ["Ni", "8f", 0.2477, 0.2497, 0.9184], ["Cu", "2b", 0.5, 0, 0.3361], ["Ge", "2b", 0.5, 0, 0.8367]]}}, "notes_on_the_results": {"notes": ["The relaxed crystal is itself among the listed phases, one from Alexandria."]}, "run_times": {"relaxation_and_ground_state": ["The learned potential PET-OMat, first guess at the structure, which DFT may not use (16 atoms): 8 s on 4 vCPUs (AMD EPYC).", "r²SCAN single point, 14 runs (16 atoms): from 38 s (180 k-points, light settings) to 3.2 min (180 k-points, spin-polarised, light settings) on 4 vCPUs (Intel Xeon), summing to 27 min.", "r²SCAN single point, 6 runs: from 42 s (16 atoms, 192 k-points, spin-polarised, light settings) to 11 min (32 atoms, 648 k-points, spin-polarised) on 16 vCPUs (Intel Xeon), summing to 21 min.", "r²SCAN relaxation, 5 runs: from 42 s (16 atoms, 256 k-points, 5 steps) to 28 min (32 atoms, 648 k-points, spin-polarised, 4 steps) on 16 vCPUs (Intel Xeon), summing to 40 min.", "r²SCAN single point with band energies (16 atoms, 1,296 k-points, bands at 219 k-points, spin-polarised): 4.8 min on 16 vCPUs (Intel Xeon).", "Together these used 19 vCPU-hours."]}}